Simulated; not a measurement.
{"material": "amorphous Ta₇₉Ti₁₁Lu₁₀ oxide", "family": "amorphous high-κ oxides", "design": {"base": "Ta", "second": "Ti", "second_percent": 11, "third": "Lu", "third_percent": 10, "fourth": null, "fourth_percent": 0, "nitrogen": 0}, "nominal_atomic_percent": {"Lu": 2.99, "O": 70.1, "Ta": 23.62, "Ti": 3.29}, "method": "One cell of this glass, which learned potentials quenched from the melt and DFT then relaxed. One cell's values scatter about the glass's. Springs kept the hot anions from pairing. So fast a quench leaves more disorder than a real glass has, and the composition may really crystallise or unmix. VASP then calculated the cells in r²SCAN+rVV10 at one k-point, without spin. A cell counts as relaxed if no force is over 0.15 eV/Å. A learned potential proposes how the ions follow a strain or a field, and directions in which it slides are pinned. That can leave one cell's modulus a fifth too high. The moduli are Voigt's averages, an upper bound. Neighbours are counted within 1.32 times the cation's usual distance to its three nearest anions, and their means are over the cations. The mean bond length averages each kind of bond's median. The formation energy is from the elements' crystals and molecules, whose runs had their own cutoff and k-meshes, with no correction. The electrons' responses are plain r²SCAN's. The spectrum is of independent electrons on a finer mesh, with the empty bands raised by HSE06's shift. Tauc's line is fitted where α is 30,000 to 200,000 per cm, and no gap is given where it ends well below the cells' lowest transitions. The index is at 633 nm, from ε∞ in a finite field, with that spectrum's dispersion.", "check_against_measurements": {"summary": "Against measurements on dense films and bulk glasses of oxides and oxynitrides, this method's mean error, and its root-mean-square error in a change, were: density 1% low and 5% (45 cases); Young's modulus 18% low and 21% (29 cases); index 1% high and 3% (34 cases); dielectric constant κ 3% low and 37% (76 cases); Tauc gap 13% low and 23% (31 cases, and 1 with no value). Over amorphous materials of all sorts, they were 1% high and 2% for 50 bond lengths, and 1% high and 13% for 53 coordination numbers. No formation energy or thermal conductivity was compared.", "properties": {"density": {"bar": "met", "least_change_taken_as_resolved": "12%"}, "Young's modulus": {"bar": "missed, with an error in a change of 21% (23% among films), against a bar of 11% and 64% for predicting no change", "least_change_taken_as_resolved": "26%"}, "refractive index": {"bar": "missed, with an error in a change of 4.1% among films, against a bar of 3.5% and 19% for predicting no change", "least_change_taken_as_resolved": "7%"}, "dielectric constant κ": {"bar": "missed, with an error in a change of 37% (45% among films), against a bar of 15% and 90% for predicting no change", "least_change_taken_as_resolved": "57%"}, "Tauc gap": {"bar": "missed, with an error in a change of 23%, against a bar of 9% and 39% for predicting no change", "least_change_taken_as_resolved": "26%"}, "mean bond length": {"bar": "missed, with an error in a change of 2.7% among films, against a bar of 2% and 22% for predicting no change", "least_change_taken_as_resolved": "4%"}, "mean coordination number": {"bar": "missed, with an error in a change of 13% (15% among films), against a bar of 10% and 69% for predicting no change", "least_change_taken_as_resolved": "17%"}}}, "atoms_in_the_cell": {"Lu": 3, "O": 68, "Ta": 23, "Ti": 3}, "density_g_per_cm3": 7.146, "youngs_modulus_gpa": 81.364, "mean_coordination": 5.586, "mean_bond_length_angstrom": 1.987, "formation_energy_ev_per_atom": -3.112, "bulk_modulus_gpa": 55.741, "shear_modulus_gpa": 32.372, "failures": [], "structure_from_the_learned_potential": {"cubic_cell_side_angstrom": 11.208, "positions_angstrom": {"Lu": [[0.649, 4.102, 5.959], [0.666, 1.451, 8.999], [7.001, 6.559, 2.035]], "O": [[7.76, 2.204, 4.178], [4.644, 1.33, 1.456], [0.884, 1.173, 3.987], [10.427, 10.946, 8.348], [9.436, 3.336, 10.95], [4.54, 2.834, 6.271], [3.994, 10.95, 10.801], [0.799, 1.879, 6.691], [7.755, 7.112, 0.088], [10.28, 2.105, 1.89], [10.922, 9.935, 2.452], [1.83, 10.863, 8.563], [1.847, 8.405, 3.993], [7.25, 1.411, 6.991], [6.509, 5.963, 8.909], [2.815, 1.988, 9.2], [3.441, 4.714, 10.852], [8.322, 8.464, 2.09], [0.763, 3.525, 9.724], [5.434, 7.657, 2.896], [6.13, 5.004, 0.791], [0.752, 8.418, 9.394], [3.436, 10.426, 3.088], [7.381, 2.243, 1.305], [5.335, 1.057, 8.626], [10.324, 6.013, 9.981], [5.473, 3.152, 10.533], [10.81, 0.817, 10.878], [4.135, 6.776, 7.048], [4.422, 4.53, 8.591], [9.479, 1.446, 6.126], [8.693, 4.542, 5.948], [6.311, 9.46, 11.172], [1.957, 1.464, 1.705], [3.76, 9.029, 1.181], [0.823, 6.167, 5.319], [5.956, 0.459, 5.074], [1.847, 5.943, 9.082], [1.49, 4.18, 1.823], [8.878, 10.888, 1.037], [4.053, 9.324, 8.923], [8.429, 10.443, 6.792], [3.949, 11.033, 6.962], [10.568, 3.531, 4.108], [7.669, 9.949, 4.327], [10.859, 7.921, 7.218], [0.31, 10.137, 5.951], [4.42, 3.866, 2.376], [8.298, 1.046, 9.857], [8.344, 4.245, 8.595], [1.879, 3.567, 4.142], [8.042, 5.081, 3.147], [2.42, 4.23, 7.199], [9.615, 0.119, 4.145], [3.698, 5.207, 4.787], [10.108, 8.252, 4.483], [2.059, 8.636, 6.836], [4.206, 8.698, 5.042], [1.621, 10.369, 0.52], [10.91, 5.06, 7.725], [8.136, 9.007, 9.264], [4.767, 7.096, 10.626], [8.21, 7.13, 6.892], [3.002, 6.614, 2.58], [6.102, 4.913, 6.37], [5.983, 8.986, 7.203], [10.012, 2.376, 8.439], [10.106, 8.931, 11.06]], "Ta": [[0.67, 7.971, 5.318], [0.53, 9.569, 7.984], [9.273, 9.497, 3.391], [7.759, 8.86, 7.496], [7.542, 5.415, 7.394], [8.985, 1.591, 0.457], [3.701, 0.232, 8.995], [11.157, 0.712, 5.491], [0.752, 2.603, 2.661], [10.074, 4.198, 9.404], [3.191, 11.208, 1.44], [2.556, 4.202, 9.293], [8.139, 8.863, 0.075], [5.277, 5.308, 10.276], [4.154, 4.805, 6.528], [7.901, 0.51, 5.175], [2.929, 4.781, 2.996], [5.299, 1.206, 6.672], [3.737, 8.376, 3.112], [8.724, 3.808, 4.27], [4.017, 8.619, 6.877], [5.613, 2.91, 1.101], [10.981, 10.366, 0.634]], "Ti": [[8.865, 1.009, 8.138], [4.622, 8.935, 10.749], [0.229, 6.674, 8.697]]}}, "structure_relaxed_by_dft": {"cubic_cell_side_angstrom": 11.121, "positions_angstrom": {"Lu": [[0.557, 4.108, 5.932], [0.611, 1.487, 8.904], [6.968, 6.485, 2.072]], "O": [[7.571, 2.188, 4.125], [4.632, 1.347, 1.532], [1.008, 1.141, 3.969], [10.281, 10.906, 8.244], [9.318, 3.298, 10.923], [4.385, 2.804, 6.165], [4.119, 10.912, 10.746], [0.743, 1.903, 6.654], [7.695, 6.869, 0.003], [10.23, 2.085, 1.887], [11.043, 9.932, 2.442], [1.79, 10.823, 8.487], [1.864, 8.333, 4.014], [7.131, 1.396, 6.921], [6.403, 6.004, 8.725], [2.771, 2.011, 9.203], [3.463, 4.684, 10.793], [8.237, 8.322, 1.997], [0.712, 3.535, 9.682], [5.406, 7.556, 2.977], [6.127, 4.936, 0.793], [0.711, 8.421, 9.356], [3.417, 10.363, 3.13], [7.349, 2.166, 1.344], [5.254, 1.092, 8.536], [10.247, 6.016, 9.996], [5.503, 3.11, 10.441], [10.735, 0.769, 10.79], [4.069, 6.709, 7.037], [4.389, 4.466, 8.524], [9.347, 1.464, 6.067], [8.692, 4.396, 5.967], [6.36, 9.325, 11.0], [1.929, 1.402, 1.627], [3.847, 8.999, 1.226], [0.637, 6.139, 5.209], [5.843, 0.387, 5.02], [1.824, 5.935, 9.071], [1.509, 4.133, 1.763], [8.92, 10.761, 1.25], [3.946, 9.249, 8.915], [8.318, 10.322, 6.64], [3.886, 10.89, 6.938], [10.496, 3.343, 4.115], [7.601, 9.93, 4.108], [10.703, 7.897, 7.162], [0.281, 10.095, 5.891], [4.449, 3.886, 2.413], [8.234, 0.948, 9.83], [8.194, 4.277, 8.628], [1.854, 3.591, 4.112], [8.042, 5.018, 3.167], [2.344, 4.239, 7.178], [9.548, 0.219, 4.06], [3.616, 5.269, 4.752], [10.029, 8.345, 4.279], [1.998, 8.564, 6.801], [4.202, 8.655, 5.069], [1.762, 10.229, 0.39], [10.755, 5.079, 7.725], [8.264, 8.768, 9.11], [4.76, 7.025, 10.573], [8.096, 7.026, 6.603], [2.958, 6.617, 2.496], [6.037, 4.797, 6.251], [5.933, 8.879, 7.269], [9.837, 2.414, 8.394], [10.083, 8.786, 11.079]], "Ta": [[0.551, 7.957, 5.23], [0.49, 9.531, 7.905], [9.189, 9.596, 3.111], [7.732, 8.713, 7.36], [7.466, 5.353, 7.269], [8.949, 1.532, 0.476], [3.656, 0.239, 8.972], [11.05, 0.747, 5.397], [0.794, 2.569, 2.645], [9.936, 4.22, 9.392], [3.246, 11.12, 1.453], [2.531, 4.158, 9.255], [8.134, 8.601, 11.1], [5.298, 5.249, 10.168], [4.084, 4.789, 6.474], [7.791, 0.496, 5.099], [2.917, 4.795, 2.947], [5.182, 1.195, 6.581], [3.723, 8.333, 3.155], [8.658, 3.697, 4.265], [3.955, 8.57, 6.891], [5.626, 2.911, 1.118], [11.052, 10.237, 0.614]], "Ti": [[8.741, 1.024, 8.067], [4.636, 8.85, 10.678], [0.223, 6.666, 8.699]]}}, "run_times": ["melt and quench on the learned potential PET-MAD-S 1.6 (with VASP's single points, to correct its pressure), 6 runs (97 to 100 atoms): 9,171 to 11,998 s each on 4 vCPUs (AMD EPYC).", "r²SCAN+rVV10 relaxation in VASP, 6 runs (97 to 100 atoms): 1,970 to 5,581 s each on 16 vCPUs (AMD EPYC).", "r²SCAN response to a field in VASP, 4 runs (97 to 100 atoms): 1,741 to 3,343 s each on 16 vCPUs (AMD EPYC).", "r²SCAN response to a field in VASP (again, by damped steps, as the Born charges had missed their sum rule) (97 atoms): 2,294 s on 16 vCPUs (Intel Xeon).", "r²SCAN+rVV10 force constants in VASP, 4 runs (97 to 100 atoms): 883 to 1,769 s each on 16 vCPUs (AMD EPYC, Intel Xeon).", "r²SCAN+rVV10 elastic constants in VASP, with no result: 3,223 s on 16 vCPUs (AMD EPYC).", "HSE06 levels in VASP, 4 runs (97 to 100 atoms): 351 to 550 s each on 16 vCPUs (AMD EPYC).", "r²SCAN optical spectrum in VASP, 4 runs (97 to 100 atoms): 695 to 1,198 s each on 16 vCPUs (AMD EPYC, Intel Xeon).", "r²SCAN+rVV10 elastic constants in VASP, 5 runs (97 to 100 atoms): 1,151 to 2,233 s each on 16 vCPUs (AMD EPYC)."]}